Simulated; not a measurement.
{"formula": "MnF2", "space_group": "Pbcn", "property": "magnetic ground state among collinear orders", "method": {"name": "r²SCAN+U (U = 1.7 eV on Mn)", "program": "dft", "known_error": "On oxides and halides with a U in our tests, it told rightly whether a magnet has a net moment or is an antiferromagnet in 158 of 184, missed measured ordered moments by 0.3 μB on average, and gave an order to 10 of 11 that really have none. Its competing phases and elements may have used one too. Put on one zero, their energies agreed within 0.13 meV per atom in nine of ten, but about one magnetic run in fifty ended in another state."}, "notes": ["The moments are spins alone, and a site's is that within a sphere whose radius is about 0.4 of its atom's shortest bond.", "In our tests on five chlorides and bromides, the gap in r²SCAN with a U was up to 1.5 eV too narrow. We have tested no fluoride, whose gap may be several eV too narrow."], "caution": "Some of these results are doubtful; see the notes after them.", "values": {"magnetic_order": "antiferromagnetic", "kind_of_order_is_decided_in_this_method": true, "net_moment_μB_per_formula_unit": 0.0, "site_moments_μB": {"Mn": [4.23, -4.23]}, "list_of_orders": [{"order": "the ground state's order (spins opposed in none of the Mn–Mn pairs at 3.35 Å, all at 3.77 Å and none at 4.67 Å)", "energy_meV_per_magnetic_atom": -18.0}, {"order": "spins opposed in half of the Mn–Mn pairs at 3.35 Å, half at 3.77 Å and half at 4.67 Å", "energy_meV_per_magnetic_atom": -12.6}, {"order": "spins opposed in none of the Mn–Mn pairs at 3.35 Å, half at 3.77 Å and all at 4.67 Å", "energy_meV_per_magnetic_atom": -9.2}, {"order": "spins opposed in none of the Mn–Mn pairs at 3.35 Å, half at 3.77 Å and none at 4.67 Å", "energy_meV_per_magnetic_atom": -9.1}, {"order": "spins opposed in all of the Mn–Mn pairs at 3.35 Å, all at 3.77 Å and all at 4.67 Å", "energy_meV_per_magnetic_atom": -8.5}, {"order": "parallel spins", "energy_meV_per_magnetic_atom": 0}]}, "structure": {"cell": {"a": 4.956, "b": 5.817, "c": 5.364}, "sites": [["Mn", "4c", 0, 0.1708, 0.25], ["F", "8d", 0.2285, 0.1059, 0.5789]], "relaxed_in": "r²SCAN+U (U = 1.7 eV on Mn)", "starting_structure": "a calculated one from the Materials Project"}, "ground_state": {"method": "r²SCAN+U", "program": "dft", "energy_above_hull_meV_per_atom": 0}, "notes_on_the_results": {"notes": ["By their coarse meshes of k-points, the list's energies can be several meV off.", "Spins are parallel out to 3.34 Å, and opposed in all of the Mn–Mn pairs at 3.77 Å and in all at 3.82 Å. The spins form alternating (100) layers, 2.5 Å apart.", "This is the lowest state found from 14 collinear starts. The list's distances and energies, per Mn, are from rougher runs with fewer k-points, on the structure relaxed from parallel spins. With the two compared states relaxed and with the full k-points, this state lies 18.4 meV per Mn below parallel spins. The list leaves out further states, from −7.9 up."]}}